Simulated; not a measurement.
{"formula": "C16H24MgN2O8", "space_group": "P-1", "property": "relaxed structure and formation energy", "method": {"name": "r²SCAN+rVV10", "program": "dft", "known_error": "On molecular and organic crystals with hydrogen in our tests, none with a Hubbard U, it put 14 formation energies 0.1 eV per atom below their measured enthalpies, and made volumes 5% too small, on average. Its competing phases and elements may have used any of our builds. Put on one zero, their energies agreed within 0.13 meV per atom in nine of ten, but about one magnetic run in fifty ended in another state."}, "notes": ["The hull is built from a list of measured and predicted phases of these elements, in the same method. Most of those were relaxed by a learned potential and then loosely by DFT, which in a few left the potential's cell as it was.", "The formation energy leaves out zero-point energy, which matters with so much hydrogen.", "The cohesive energy is relative to free atoms, and not to free molecules.", "An organic compound can lie far above the hull and still keep, since its bonds change only over high barriers.", "The groups are judged by their atoms' distances, and leave out bonds to metals.", "A label such as H1 counts that element's sites, in the structure's order.", "The formation energy is relative to N₂ molecules, H₂ molecules, hcp Mg, graphite and O₂ molecules.", "Our list of phases has no other structure of this formula, so none was compared.", "In a crystal of molecules, the gap in r²SCAN+rVV10 was typically 35 to 45% narrower than by G₀W₀ in our tests."], "structure": {"cell": {"a": 7.46, "b": 7.704, "c": 9.172, "alpha": 83.21, "beta": 74.61, "gamma": 61.66}, "sites": [["N", "2i", 0.1054, 0.1979, 0.5747], ["H", "2i", 0.0465, 0.8517, 0.2732], ["H", "2i", 0.0933, 0.7052, 0.8563], ["H", "2i", 0.0777, 0.4274, 0.6897], ["H", "2i", 0.1616, 0.3916, 0.0915], ["H", "2i", 0.1573, -0.0286, 0.443], ["H", "2i", 0.31, 0.1322, 0.0556], ["H", "2i", 0.2425, 0.2998, 0.9051], ["H", "2i", 0.3214, 0.5632, 0.1515], ["H", "2i", 0.4031, 0.6732, 0.2629], ["H", "2i", 0.3768, 0.4553, 0.5129], ["H", "2i", 0.447, 0.7072, 0.0632], ["H", "2i", 0.4587, -0.0166, 0.2525], ["Mg", "1a", 0, 0, 0], ["C", "2i", 0.1661, 0.3309, 0.5912], ["C", "2i", 0.1884, 0.2706, 0.0236], ["C", "2i", 0.208, 0.079, 0.4535], ["C", "2i", 0.3388, 0.6936, 0.1644], ["C", "2i", 0.3332, 0.347, 0.4915], ["C", "2i", 0.3616, 0.7856, 0.7389], ["C", "2i", 0.376, 0.0851, 0.3474], ["C", "2i", 0.4434, 0.2188, 0.3676], ["O", "2i", -0.0007, 0.2592, 0.0396], ["O", "2i", 0.1436, 0.8685, 0.1795], ["O", "2i", 0.2828, 0.9008, 0.8517], ["O", "2i", 0.29, 0.6802, 0.708]], "relaxed_in": "r²SCAN+rVV10", "before_relaxation": {"source": "a measured one from the Crystallography Open Database", "space_group": "P-1", "cell": {"a": 7.699, "b": 7.897, "c": 9.378, "alpha": 84.34, "beta": 72.67, "gamma": 64.01}, "sites": [["N", "2i", 0.1189, 0.2039, 0.5758], ["H", "2i", 0.044, 0.828, 0.247], ["H", "2i", 0.071, 0.714, 0.864], ["H", "2i", 0.111, 0.4149, 0.6688], ["H", "2i", 0.1441, 0.3965, 0.069], ["H", "2i", 0.1732, 0.0002, 0.4444], ["H", "2i", 0.2654, 0.1836, 0.0978], ["H", "2i", 0.2678, 0.2494, 0.9342], ["H", "2i", 0.3172, 0.5992, 0.1044], ["H", "2i", 0.3332, 0.6659, 0.2501], ["H", "2i", 0.3852, 0.4362, 0.5004], ["H", "2i", 0.4188, 0.7357, 0.0943], ["H", "2i", 0.4523, 0.003, 0.2709], ["Mg", "1a", 0, 0, 0], ["C", "2i", 0.1819, 0.3296, 0.5875], ["C", "2i", 0.1871, 0.2692, 0.0366], ["C", "2i", 0.2185, 0.0877, 0.4572], ["C", "2i", 0.3136, 0.7024, 0.1533], ["C", "2i", 0.3466, 0.3439, 0.487], ["C", "2i", 0.3586, 0.7828, 0.7433], ["C", "2i", 0.3855, 0.0892, 0.3517], ["C", "2i", 0.4522, 0.2184, 0.3666], ["O", "2i", 0.0204, 0.2377, 0.0494], ["O", "2i", 0.127, 0.8573, 0.1692], ["O", "2i", 0.2725, 0.9061, 0.8473], ["O", "2i", 0.3024, 0.6671, 0.7225]]}}, "values": {"formation_energy_eV_per_atom": -0.472, "energy_above_hull_meV_per_atom": 176, "cohesive_energy_eV_per_atom": 4.66, "band_gap_eV": 3.77, "gap_is_direct": false, "least_direct_gap_eV": 3.79, "density_g_per_cm3": 1.47, "volume_Å3_per_atom": 8.77, "magnetic_order": "none", "covalent_groups_of_non_metals_per_formula_unit": {"C6H4NO2": 2, "CH4O": 4}, "dimensions_of_bonding": 0, "is_polar": false, "nearest_neighbours_Å": {"H–O": 1.0, "H–C": 1.08, "C–O": 1.25, "N–C": 1.34, "C–C": 1.39, "Mg–O": 2.02}, "neighbours": {"N": "2 C at 1.34 Å (118° apart)", "H1": "1 O at 1.01 Å, facing 1 N at 1.68 Å (O–H···N 175°)", "H2": "1 O at 1.00 Å, facing 1 O at 1.67 Å (O–H···O 159°)", "H3, H4, H5, H6, H7, H8, H9, H10, H11 and H12": "1 C at 1.08 to 1.10 Å", "Mg": "6 O (2 at 2.02, 2 at 2.07 and 2 at 2.10 Å) [MgO₆ octahedron]", "C1 and C3": "1 H at 1.08 to 1.09 Å, 1 N at 1.34 Å and 1 C at 1.39 Å (N–C–C 123°)", "C2 and C4": "3 H at 1.09 to 1.10 Å and 1 O at 1.42 Å", "C5 and C7": "1 H at 1.08 Å and 2 C at 1.39 Å (C–C–C 118 to 119°)", "C6": "2 O at 1.25 and 1.27 Å (126° apart) and 1 C at 1.51 Å", "C8": "3 C (2 at 1.39 and 1 at 1.51 Å)", "O1 and O2": "1 H at 1.00 to 1.01 Å, 1 C at 1.42 Å and 1 Mg at 2.07 to 2.10 Å", "O3": "1 C at 1.27 Å and 1 Mg at 2.02 Å", "O4": "1 C at 1.25 Å"}, "lowest_mixture_of_other_formulas": [{"formula": "C", "share_of_atoms": 0.294}, {"formula": "NH3·H2O", "space_group": "Pbca", "share_of_atoms": 0.275, "formation_energy_eV_per_atom": -0.675}, {"formula": "H2O", "space_group": "R-3", "share_of_atoms": 0.235, "formation_energy_eV_per_atom": -1.067, "structure_is_from": "the Materials Project"}, {"formula": "CH4", "space_group": "I-43m", "share_of_atoms": 0.098, "formation_energy_eV_per_atom": -0.258, "structure_is_from": "the Materials Project"}, {"formula": "Mg(OH)2", "space_group": "P-3m1", "share_of_atoms": 0.098, "formation_energy_eV_per_atom": -1.908, "structure_is_from": "the Materials Project"}], "energy_above_that_mixture_meV_per_atom": 176}, "measured": ["Measured at an unlisted temperature: a = 7.699 Å, b = 7.897 Å, c = 9.378 Å, α = 84.34°, β = 72.67° and γ = 64.01° (He et al., CrystEngComm, 2014; COD 7215698). The relaxed volume is 8.5% smaller. In the measured cell, the relaxed fractional coordinates put every atom but H within 0.23 Å of its measured place, and every H within 0.62 Å. A measured place of H is often rough, above all where it was found with X-rays, which hardly see H and put it too near the atom that it is bonded to."], "notes_on_the_results": {"notes": ["DFT reaches this structure both by itself and after a learned potential has taken the relaxation's first steps. No distortion of lower symmetry was looked for, except any that an order of spins or orbitals brings, so the crystal may be unstable against one.", "Its volume ends 9% smaller than in the measured structure from which it began. The calculation leaves out thermal and zero-point expansion.", "The strongest bonds, judged by their lengths, form separate MgC₁₆O₈N₂H₂₄ groups, and the shortest contact between those is N–H at 1.68 Å. Between atoms other than H it is N–O at 2.68 Å.", "No moments survive from a start with parallel spins.", "The band gap is indirect, from a point near k = (0.34, 0.22, 0.18) to a point near k = (0.2, 0.27, 0.5). The least direct gap lies at a point near k = (0.25, 0.22, 0.22). Here k is in the reciprocal axes of the conventional cell."]}, "run_times": {"relaxation_and_ground_state": ["The learned potential PET-MAD, first guess at the structure, which DFT may not use (51 atoms): 34 s on 4 vCPUs (AMD EPYC).", "r²SCAN+rVV10 single point, 2 runs (51 atoms, spin-polarised): 6 s (18 k-points) and 16 s (3×3×3 k-mesh) on 16 vCPUs (AMD EPYC).", "r²SCAN+rVV10 relaxation, 5 runs (51 atoms): from 10 s (3×3×3 k-mesh, 2 steps) to 40 s (18 k-points, 16 steps) on 16 vCPUs, summing to 1.8 min.", "r²SCAN+rVV10 single point with band energies, 3 runs (51 atoms, 3×3×3 k-mesh): from 8 s (bands at 15 k-points) to 20 s (bands at 115 k-points) on 16 vCPUs (AMD EPYC), summing to 39 s.", "Together these used 47 vCPU-minutes."]}}